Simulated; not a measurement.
{"material": "YSn₃ on CdTe(110)", "family": "metallic compounds on III–V and II–VI semiconductors", "design": {"semiconductor": "CdTe", "face": "(110)", "contact": "YSn3"}, "name": "YSn₃ on CdTe(110)", "semiconductor": "CdTe", "semiconductor_face": "(110)", "contact": "YSn3", "contact_structure": "relaxed from COD 4343790", "contact_space_group": "Pm-3m", "spin": "none, so any magnetic order is left out", "terminating_element": null, "segregated_element": null, "method": "Periodic cells of alternating semiconductor and contact, each with two interfaces and its own orientation of the contact, which takes the strain. The learned potential PET-MAD chose each cell's endings and arrangement. Our DFT code then relaxed all but the semiconductor's middle in r²SCAN (PAW, 480 eV). A barrier joins r²SCAN's Fermi level to the bulk's HSE06 band edges through the electrostatic potential in that middle, with spin–orbit coupling in the valence edge. It and the interface energy are means of the cell's two interfaces. The interface energy is against the bulk semiconductor and the strained contact, whose strain energy is the learned potential's, at the chemical potentials given, which are in the middle of any range that is left free, and against the pure element for any added atoms. That with no reservoir has each cell at the potentials that favour it least, of those that the two crystals allow. A relaxation has settled once its forces are under 0.12 eV/Å and the next step promises under 0.03 eV, or once they are under 0.35 eV/Å and two steps have gained under 0.03 eV.", "check_against_measurements": {"summary": "This method failed its comparison with measurements on such contacts. Against 47 published barriers of cleanly laid contacts on III–V crystals, nearly all pure metals and two on an antimony-covered face, it was 0.30 eV off (root mean square), and 0.19 eV too low on average. The difference between two contacts on one crystal was 0.22 eV off, which is worse than the 0.17 eV of predicting none, though the difference between two semiconductors under one metal did beat that. These compounds, the ordered alloys and interface energies are unchecked. So these values are this method's, and aren't known to be a real contact's.", "properties": {}}, "notes": ["every interface is clean and at 0 K; the search lets the outer 3 to 4 Å of each crystal mix, which for a reactive metal can take up most or all of the contact, as that may be only 11 Å thick", "the search is short and can miss the lowest arrangement, and the barriers have no image lowering or band bending", "the k-mesh is shifted to leave out the zone's centre, so states at a band's very edge aren't sampled; a negative barrier means that the Fermi level lies in the band, and its size is rough", "VASP supplied the band edges' small steps from the k-mesh to the true extrema, and the spin–orbit shift", "the comparison with measurements above has no II–VI crystal; in a separate one, electron barriers on ZnS, ZnTe and CdTe were nearly 0.4 eV too low"], "caution": "Some of these results are doubtful; see the notes after them.", "electron_barrier_eV": 0.22, "hole_barrier_eV": 1.02, "hse06_band_gap_eV": 1.24, "interface_energy_J_per_m2": -0.46, "interface_energy_with_no_reservoir_J_per_m2": 0.25, "values_are": "means over the cells", "cells_without_a_result": 0, "barrier_standard_error_eV": 0.1, "barrier_standard_error_is": "from the 0.14 eV by which such a contact's cells usually scatter", "chemical_potentials_against_the_elements_eV": {"Cd": -0.57, "Te": -0.57, "Y": -1.0, "Sn": -0.33}, "cells": [{"contact_face": "(110)", "contact_strains_percent": [-1.2, -1.2], "area_angstrom2": 60.9, "formula": "Cd22Sn26Te26Y12", "electron_barrier_eV": 0.29, "hole_barrier_eV": 0.95, "interface_energy_J_per_m2": -0.65, "k_mesh": [4, 4, 1], "largest_force_eV_per_angstrom": 0.085, "relaxation_settled": true, "thickest_mixed_layer_angstrom": 0.0, "contact_atoms": 38, "contact_atoms_over_3.6_angstrom_from_the_semiconductors": 32, "structure_from_the_learned_potential": {"lattice_angstrom": [[4.639, 6.561, 0.0], [-4.639, 6.561, 0.0], [0.003, 0.063, 45.469]], "species": ["Sn", "Sn", "Sn", "Sn", "Y", "Y", "Sn", "Sn", "Te", "Te", "Y", "Te", "Te", "Cd", "Cd", "Te", "Cd", "Cd", "Te", "Te", "Te", "Cd", "Cd", "Te", "Te", "Cd", "Cd", "Te", "Te", "Cd", "Cd", "Te", "Te", "Cd", "Cd", "Te", "Te", "Cd", "Cd", "Te", "Te", "Cd", "Cd", "Te", "Te", "Cd", "Cd", "Te", "Cd", "Cd", "Te", "Cd", "Cd", "Te", "Te", "Y", "Te", "Te", "Sn", "Sn", "Y", "Y", "Sn", "Sn", "Sn", "Sn", "Y", "Y", "Sn", "Sn", "Sn", "Sn", "Sn", "Sn", "Y", "Y", "Sn", "Sn", "Sn", "Sn", "Sn", "Sn", "Y", "Y", "Sn", "Sn"], "cartesian_positions_angstrom": [[-2.317, 7.016, -17.673], [2.323, 7.052, -17.621], [-2.321, 3.985, -17.563], [2.322, 3.943, -17.497], [-0.003, 2.163, -16.028], [0.001, 8.718, -16.023], [-0.006, 5.444, -16.055], [-0.009, 12.001, -16.054], [-2.325, 8.345, -13.952], [2.319, 8.666, -13.947], [-2.325, 5.234, -13.858], [0.091, 11.573, -11.694], [-0.096, 5.017, -11.698], [2.316, 3.419, -11.646], [2.323, 9.766, -11.243], [-2.322, 8.335, -9.317], [-4.529, 6.564, -9.316], [-0.112, 6.564, -9.316], [2.318, 8.05, -9.122], [0.018, 11.499, -6.985], [-0.018, 4.94, -6.986], [-2.318, 9.881, -6.92], [-2.318, 3.296, -6.914], [-2.32, 8.201, -4.639], [2.32, 8.201, -4.639], [-4.639, 6.561, -4.639], [0.0, 6.561, -4.639], [0.0, 11.481, -2.32], [0.0, 4.92, -2.32], [-2.32, 9.841, -2.32], [-2.32, 3.28, -2.32], [-2.32, 8.201, 0.0], [2.32, 8.201, 0.0], [-4.639, 6.561, 0.0], [0.0, 6.561, 0.0], [0.0, 11.481, 2.32], [0.0, 4.92, 2.32], [-2.32, 9.841, 2.32], [-2.32, 3.28, 2.32], [-2.32, 8.201, 4.639], [2.32, 8.201, 4.639], [-4.639, 6.561, 4.639], [0.0, 6.561, 4.639], [-0.018, 11.503, 6.984], [0.02, 4.939, 6.982], [-2.316, 9.858, 6.915], [-2.318, 3.324, 6.918], [-2.318, 8.05, 9.117], [0.112, 6.562, 9.314], [4.531, 6.566, 9.318], [2.318, 8.334, 9.309], [-2.315, 9.775, 11.231], [-2.319, 3.42, 11.639], [0.091, 5.012, 11.691], [-0.09, 11.576, 11.694], [2.319, 5.226, 13.855], [-2.318, 8.661, 13.931], [2.316, 8.342, 13.938], [0.0, 12.008, 16.047], [-0.008, 5.444, 16.045], [0.003, 2.162, 16.004], [-0.003, 8.726, 16.01], [-2.316, 3.952, 17.487], [2.321, 3.998, 17.554], [-2.318, 7.068, 17.609], [2.321, 7.034, 17.658], [-0.041, 5.429, 19.514], [0.048, 11.987, 19.512], [0.001, 8.727, 19.317], [-0.004, 2.166, 19.315], [2.325, 7.142, 20.996], [-2.315, 7.16, 21.028], [2.324, 3.812, 21.046], [-2.315, 3.792, 21.086], [0.008, 2.168, 22.726], [0.008, 8.728, 22.728], [-0.005, 5.464, 22.729], [-0.005, 12.025, 22.727], [2.327, 3.8, 24.374], [-2.312, 3.82, 24.417], [-2.314, 7.159, 24.465], [2.326, 7.176, 24.43], [-0.037, 12.014, 25.941], [0.057, 5.451, 25.943], [-0.002, 2.194, 26.136], [-0.004, 8.754, 26.138]]}, "structure_relaxed_in_r2scan": {"lattice_angstrom": [[4.639, 6.561, 0.0], [-4.639, 6.561, 0.0], [0.005, 0.11, 45.366]], "species": ["Sn", "Sn", "Sn", "Sn", "Y", "Y", "Sn", "Sn", "Te", "Te", "Y", "Te", "Te", "Cd", "Cd", "Te", "Cd", "Cd", "Te", "Te", "Te", "Cd", "Cd", "Te", "Te", "Cd", "Cd", "Te", "Te", "Cd", "Cd", "Te", "Te", "Cd", "Cd", "Te", "Te", "Cd", "Cd", "Te", "Te", "Cd", "Cd", "Te", "Te", "Cd", "Cd", "Te", "Cd", "Cd", "Te", "Cd", "Cd", "Te", "Te", "Y", "Te", "Te", "Sn", "Sn", "Y", "Y", "Sn", "Sn", "Sn", "Sn", "Y", "Y", "Sn", "Sn", "Sn", "Sn", "Sn", "Sn", "Y", "Y", "Sn", "Sn", "Sn", "Sn", "Sn", "Sn", "Y", "Y", "Sn", "Sn"], "cartesian_positions_angstrom": [[-2.319, 6.939, -17.603], [2.319, 6.998, -17.586], [-2.32, 3.958, -17.52], [2.319, 3.909, -17.519], [0.006, 2.158, -16.045], [-0.007, 8.719, -16.043], [0.064, 5.437, -16.029], [-0.06, 11.998, -16.031], [-2.32, 8.344, -13.951], [2.321, 8.682, -13.948], [-2.319, 5.244, -13.928], [0.089, 11.587, -11.706], [-0.087, 5.028, -11.706], [2.319, 3.428, -11.662], [2.322, 9.791, -11.259], [-2.319, 8.335, -9.311], [-4.527, 6.56, -9.338], [-0.111, 6.562, -9.338], [2.321, 8.061, -9.132], [0.02, 11.507, -6.976], [-0.018, 4.947, -6.976], [-2.319, 9.879, -6.938], [-2.319, 3.294, -6.931], [-2.32, 8.201, -4.639], [2.32, 8.201, -4.639], [-4.639, 6.561, -4.639], [0.0, 6.561, -4.639], [0.0, 11.481, -2.32], [0.0, 4.92, -2.32], [-2.32, 9.841, -2.32], [-2.32, 3.28, -2.32], [-2.32, 8.201, 0.0], [2.32, 8.201, 0.0], [-4.639, 6.561, 0.0], [0.0, 6.561, 0.0], [0.0, 11.481, 2.32], [0.0, 4.92, 2.32], [-2.32, 9.841, 2.32], [-2.32, 3.28, 2.32], [-2.32, 8.201, 4.639], [2.32, 8.201, 4.639], [-4.639, 6.561, 4.639], [0.0, 6.561, 4.639], [-0.018, 11.511, 6.98], [0.02, 4.949, 6.979], [-2.318, 9.856, 6.933], [-2.319, 3.321, 6.938], [-2.318, 8.069, 9.14], [0.112, 6.564, 9.341], [4.53, 6.566, 9.343], [2.32, 8.341, 9.316], [-2.317, 9.797, 11.272], [-2.318, 3.435, 11.667], [0.091, 5.035, 11.713], [-0.088, 11.597, 11.714], [2.321, 5.261, 13.942], [-2.318, 8.701, 13.972], [2.32, 8.361, 13.968], [0.061, 12.017, 16.056], [-0.054, 5.456, 16.059], [-0.01, 2.175, 16.068], [0.012, 8.736, 16.07], [-2.317, 3.934, 17.56], [2.321, 3.974, 17.565], [-2.318, 7.025, 17.605], [2.322, 6.958, 17.624], [-0.039, 5.415, 19.497], [0.04, 11.974, 19.497], [0.007, 8.708, 19.339], [-0.002, 2.148, 19.338], [2.322, 7.128, 21.024], [-2.319, 7.135, 21.053], [2.32, 3.796, 21.066], [-2.318, 3.787, 21.106], [-0.0, 2.173, 22.71], [0.001, 8.734, 22.708], [0.004, 5.46, 22.704], [0.004, 12.021, 22.704], [2.322, 3.799, 24.308], [-2.318, 3.811, 24.346], [-2.317, 7.142, 24.386], [2.321, 7.147, 24.359], [-0.038, 11.997, 25.907], [0.037, 5.434, 25.907], [0.01, 2.177, 26.067], [0.003, 8.738, 26.068]]}}, {"contact_face": "(110)", "contact_strains_percent": [-1.2, -1.2], "area_angstrom2": 91.3, "formula": "Cd28Sn38Te34Y17", "electron_barrier_eV": 0.15, "hole_barrier_eV": 1.1, "interface_energy_J_per_m2": -0.27, "rough_electron_barriers_at_the_semiconductors_upper_and_lower_faces_from_the_field_in_its_middle_eV": [0.3, -0.01], "k_mesh": [4, 2, 1], "largest_force_eV_per_angstrom": 0.065, "relaxation_settled": true, "thickest_mixed_layer_angstrom": 0.5, "contact_atoms": 55, "contact_atoms_over_3.6_angstrom_from_the_semiconductors": 44, "structure_from_the_learned_potential": {"lattice_angstrom": [[4.639, 6.561, 0.0], [-9.278, 6.561, 0.0], [-2.808, -2.123, 40.721]], "species": ["Sn", "Sn", "Sn", "Sn", "Sn", "Sn", "Y", "Y", "Sn", "Sn", "Te", "Te", "Y", "Te", "Y", "Te", "Cd", "Te", "Cd", "Te", "Cd", "Te", "Te", "Te", "Cd", "Cd", "Cd", "Te", "Te", "Te", "Cd", "Cd", "Cd", "Te", "Te", "Te", "Cd", "Cd", "Cd", "Te", "Te", "Te", "Cd", "Cd", "Cd", "Te", "Te", "Te", "Cd", "Cd", "Cd", "Te", "Te", "Te", "Cd", "Cd", "Cd", "Te", "Te", "Te", "Cd", "Cd", "Cd", "Cd", "Te", "Cd", "Te", "Cd", "Te", "Cd", "Te", "Te", "Te", "Y", "Y", "Te", "Sn", "Sn", "Y", "Sn", "Y", "Sn", "Sn", "Sn", "Sn", "Sn", "Sn", "Sn", "Sn", "Sn", "Y", "Y", "Y", "Sn", "Sn", "Sn", "Sn", "Sn", "Sn", "Sn", "Sn", "Sn", "Y", "Y", "Y", "Sn", "Sn", "Sn", "Sn", "Sn", "Sn", "Sn", "Sn", "Sn", "Y", "Y", "Y"], "cartesian_positions_angstrom": [[-0.235, 4.285, -14.996], [-7.894, 6.544, -14.846], [-5.037, 7.731, -14.741], [2.764, 5.304, -14.759], [-3.742, 3.168, -14.542], [-1.934, 9.0, -14.049], [-2.542, 5.885, -13.484], [-1.023, 1.465, -13.284], [-7.288, 9.232, -13.322], [0.489, 7.077, -13.206], [-4.604, 11.95, -11.763], [-5.073, 5.809, -11.649], [-4.59, 8.929, -11.616], [-1.244, 4.142, -11.288], [-4.103, 2.986, -11.198], [-2.186, 8.462, -9.557], [-0.357, 6.126, -9.327], [-6.805, 8.569, -9.342], [-9.031, 6.696, -9.31], [2.063, 7.759, -9.249], [-4.704, 6.68, -8.965], [-4.565, 4.851, -6.921], [-4.562, 11.578, -7.012], [-0.13, 4.778, -6.881], [-2.324, 9.828, -6.976], [-6.912, 9.964, -6.877], [-2.353, 3.017, -7.078], [-2.32, 8.201, -4.639], [-6.959, 8.201, -4.639], [-2.32, 1.64, -4.639], [-4.639, 6.561, -4.639], [-9.278, 6.561, -4.639], [0.0, 6.561, -4.639], [-4.639, 4.92, -2.32], [-4.639, 11.481, -2.32], [0.0, 4.92, -2.32], [-2.32, 9.841, -2.32], [-6.959, 9.841, -2.32], [-2.32, 3.28, -2.32], [-2.32, 8.201, 0.0], [-6.959, 8.201, 0.0], [-2.32, 1.64, 0.0], [-4.639, 6.561, 0.0], [-9.278, 6.561, 0.0], [0.0, 6.561, 0.0], [-4.639, 4.92, 2.32], [-4.639, 11.481, 2.32], [0.0, 4.92, 2.32], [-2.32, 9.841, 2.32], [-6.959, 9.841, 2.32], [-2.32, 3.28, 2.32], [-2.32, 8.201, 4.639], [-6.959, 8.201, 4.639], [-2.32, 1.64, 4.639], [-4.639, 6.561, 4.639], [-9.278, 6.561, 4.639], [0.0, 6.561, 4.639], [-4.631, 4.928, 7.015], [-4.648, 11.374, 6.84], [-0.005, 4.978, 6.984], [-2.28, 9.811, 6.943], [-7.032, 9.838, 6.962], [-2.293, 3.301, 6.956], [-0.04, -0.043, 9.048], [-2.304, 8.171, 9.243], [-4.697, 6.621, 9.292], [-7.06, 8.216, 9.297], [0.141, 6.605, 9.336], [-2.203, 1.741, 9.353], [-2.323, 10.186, 11.303], [-4.96, 11.187, 11.194], [0.427, 4.67, 11.515], [-5.498, 6.034, 12.042], [-1.81, 2.799, 12.291], [-6.87, 8.986, 12.297], [-0.033, 8.478, 12.341], [-0.417, 0.172, 13.294], [-3.87, 9.25, 14.056], [0.79, 6.245, 14.246], [-2.228, 5.069, 14.466], [-5.251, 3.967, 14.459], [0.175, 3.028, 15.126], [-6.082, 10.908, 15.264], [-7.869, 5.627, 15.33], [-4.674, 6.833, 15.763], [-2.681, 2.341, 15.776], [-1.613, 7.756, 15.908], [-5.411, 3.945, 17.581], [-7.067, 8.41, 17.18], [0.815, 5.982, 17.476], [-3.945, 9.54, 17.591], [-0.703, 0.445, 17.468], [-2.302, 5.015, 17.78], [-4.676, 6.763, 19.112], [2.998, 4.408, 19.154], [-3.074, 2.171, 19.051], [-1.496, 7.806, 19.161], [-7.624, 5.647, 19.158], [0.074, 3.3, 19.138], [-3.787, 9.428, 20.85], [-0.726, 0.591, 20.71], [-2.241, 5.025, 20.926], [-6.888, 8.335, 20.977], [0.802, 6.13, 20.912], [-5.286, 3.98, 20.801], [-7.651, 5.548, 22.475], [0.063, 3.43, 22.542], [-1.469, 7.807, 22.543], [-4.624, 6.664, 22.567], [3.107, 4.459, 22.611], [-3.086, 2.319, 22.492], [-6.823, 8.132, 24.51], [0.825, 6.07, 24.231], [-5.362, 3.966, 24.111], [-0.681, 0.721, 23.868], [-2.316, 5.097, 24.139], [-3.807, 9.363, 24.156]]}, "structure_relaxed_in_r2scan": {"lattice_angstrom": [[4.639, 6.561, 0.0], [-9.278, 6.561, 0.0], [-2.858, -2.144, 40.718]], "species": ["Sn", "Sn", "Sn", "Sn", "Sn", "Sn", "Y", "Y", "Sn", "Sn", "Te", "Te", "Y", "Te", "Y", "Te", "Cd", "Te", "Cd", "Te", "Cd", "Te", "Te", "Te", "Cd", "Cd", "Cd", "Te", "Te", "Te", "Cd", "Cd", "Cd", "Te", "Te", "Te", "Cd", "Cd", "Cd", "Te", "Te", "Te", "Cd", "Cd", "Cd", "Te", "Te", "Te", "Cd", "Cd", "Cd", "Te", "Te", "Te", "Cd", "Cd", "Cd", "Te", "Te", "Te", "Cd", "Cd", "Cd", "Cd", "Te", "Cd", "Te", "Cd", "Te", "Cd", "Te", "Te", "Te", "Y", "Y", "Te", "Sn", "Sn", "Y", "Sn", "Y", "Sn", "Sn", "Sn", "Sn", "Sn", "Sn", "Sn", "Sn", "Sn", "Y", "Y", "Y", "Sn", "Sn", "Sn", "Sn", "Sn", "Sn", "Sn", "Sn", "Sn", "Y", "Y", "Y", "Sn", "Sn", "Sn", "Sn", "Sn", "Sn", "Sn", "Sn", "Sn", "Y", "Y", "Y"], "cartesian_positions_angstrom": [[-0.201, 4.295, -14.973], [-7.94, 6.636, -14.921], [-5.084, 7.745, -14.809], [2.803, 5.332, -14.797], [-3.704, 3.162, -14.591], [-1.905, 8.902, -14.224], [-2.515, 5.872, -13.458], [-1.02, 1.493, -13.266], [-7.309, 9.261, -13.382], [0.514, 7.067, -13.205], [-4.621, 11.957, -11.747], [-5.047, 5.794, -11.642], [-4.679, 8.924, -11.656], [-1.237, 4.14, -11.246], [-4.079, 2.969, -11.208], [-2.192, 8.472, -9.573], [-0.358, 6.135, -9.321], [-6.805, 8.535, -9.322], [-9.021, 6.656, -9.293], [2.058, 7.733, -9.224], [-4.647, 6.688, -8.986], [-4.575, 4.863, -6.916], [-4.564, 11.557, -6.978], [-0.141, 4.767, -6.864], [-2.318, 9.818, -7.003], [-6.923, 9.961, -6.893], [-2.377, 3.018, -7.096], [-2.32, 8.201, -4.639], [-6.959, 8.201, -4.639], [-2.32, 1.64, -4.639], [-4.639, 6.561, -4.639], [-9.278, 6.561, -4.639], [0.0, 6.561, -4.639], [-4.639, 4.92, -2.32], [-4.639, 11.481, -2.32], [0.0, 4.92, -2.32], [-2.32, 9.841, -2.32], [-6.959, 9.841, -2.32], [-2.32, 3.28, -2.32], [-2.32, 8.201, 0.0], [-6.959, 8.201, 0.0], [-2.32, 1.64, 0.0], [-4.639, 6.561, 0.0], [-9.278, 6.561, 0.0], [0.0, 6.561, 0.0], [-4.639, 4.92, 2.32], [-4.639, 11.481, 2.32], [0.0, 4.92, 2.32], [-2.32, 9.841, 2.32], [-6.959, 9.841, 2.32], [-2.32, 3.28, 2.32], [-2.32, 8.201, 4.639], [-6.959, 8.201, 4.639], [-2.32, 1.64, 4.639], [-4.639, 6.561, 4.639], [-9.278, 6.561, 4.639], [0.0, 6.561, 4.639], [-4.634, 4.901, 6.988], [-4.629, 11.396, 6.846], [-0.011, 5.003, 6.998], [-2.288, 9.783, 6.979], [-7.028, 9.887, 6.934], [-2.28, 3.295, 6.966], [-0.04, 0.015, 9.036], [-2.327, 8.151, 9.276], [-4.706, 6.57, 9.283], [-7.023, 8.223, 9.219], [0.132, 6.608, 9.397], [-2.221, 1.754, 9.362], [-2.397, 10.11, 11.403], [-4.974, 11.274, 11.194], [0.448, 4.582, 11.516], [-5.512, 5.968, 11.999], [-1.81, 2.772, 12.354], [-6.765, 8.956, 12.203], [0.001, 8.422, 12.343], [-0.425, 0.184, 13.394], [-3.881, 9.23, 14.053], [0.811, 6.178, 14.24], [-2.292, 5.127, 14.393], [-5.31, 3.92, 14.437], [0.051, 3.193, 15.458], [-6.055, 10.897, 15.434], [-7.855, 5.62, 15.429], [-4.621, 6.763, 15.775], [-2.789, 2.345, 15.791], [-1.6, 7.71, 15.869], [-5.356, 3.95, 17.581], [-6.979, 8.341, 17.251], [0.845, 6.006, 17.462], [-3.839, 9.514, 17.553], [-0.692, 0.495, 17.473], [-2.275, 5.065, 17.759], [-4.626, 6.764, 19.14], [3.093, 4.422, 19.161], [-3.034, 2.22, 19.066], [-1.492, 7.827, 19.19], [-7.626, 5.629, 19.152], [0.079, 3.325, 19.119], [-3.794, 9.457, 20.858], [-0.754, 0.571, 20.721], [-2.266, 5.062, 20.919], [-6.921, 8.289, 20.92], [0.778, 6.145, 20.85], [-5.29, 3.978, 20.804], [-7.685, 5.53, 22.499], [0.074, 3.428, 22.489], [-1.506, 7.819, 22.566], [-4.628, 6.655, 22.582], [3.063, 4.462, 22.559], [-3.115, 2.304, 22.468], [-6.911, 8.183, 24.441], [0.787, 6.114, 24.203], [-5.395, 4.014, 24.136], [-0.723, 0.765, 23.868], [-2.282, 5.026, 24.133], [-3.875, 9.355, 24.17]]}}], "notes_on_the_results": {"notes": ["in cells 1 and 2 the two interfaces together are rich in the semiconductor's anions, as the search could choose among a face's endings and add atoms; a real contact with fewer to draw on could have another barrier", "at electron barriers under 0.12 eV the Fermi level is inside r²SCAN's own conduction band, whose electrons may hold the barrier up", "a negative interface energy may mean that the two crystals gain by reacting, or may come from where a free chemical potential was put in its range. The barrier is that of the arrangements found, and another search could give a different one", "the search could add or remove atoms at the chemical potentials given, as if from a reservoir, and the interface energy includes what that gained; had the two crystals been their only source, with pure elements left over, the same cells would give 0.25 J/m², or less if those elements reacted in turn", "the calculated gap is 0.2 to 0.4 eV narrower than the measured one"]}, "run_times": ["structure search with the learned potential PET-MAD, 3 runs (86 to 120 atoms): 562 to 891 s each on 16 vCPUs (AMD EPYC).", "r²SCAN relaxation in our DFT code, 2 runs (86 to 117 atoms): 112 to 219 s each on 16 vCPUs (AMD EPYC).", "r²SCAN single point in our DFT code (86 atoms): 451 s on 16 vCPUs (AMD EPYC).", "r²SCAN single point in our DFT code (117 atoms): 161 s on 16 vCPUs (AMD EPYC)."]}